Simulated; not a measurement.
{"formula": "Sc3Ni3Al", "space_group": "Cmcm", "property": "orbital make-up of the electronic states", "method": {"name": "r²SCAN, with Löwdin's projections of the states", "program": "our DFT code", "known_error": "In our tests on 61 crystals, our DFT code and VASP agreed within 0.05 eV on a centre and 1 point on a share nine times in ten, but another choice of orbitals often changes a share by 10 to 60% of itself, and typically moves a centre by 0.1 eV, or by 0.3 for an early metal's d and 0.7 for a metal's p."}, "notes": ["Our DFT code projects the states on free atoms' orbitals, made orthogonal by Löwdin's method, and our own script averages over energy, so counts and shares are approximate.", "A shell's centre is the mean energy of the middle 80% of its filled states, over all its element's atoms, and its marks are the means around their 10% and 90% points. Its count includes its share of the bonds, so a formally empty shell has one too.", "Energies are from the Fermi level, and states are counted down to −12 eV, or −17 for Sc 3d and Al 3p. A shell may have gaps between its marks, so its centre is a mean and needn't be a level. Weight in a distant band can pull a mark far out, and the centre too.", "Densities of states are of both spins, and are converged to about 5%, except beside narrow peaks and in dips. Those at the Fermi level are averaged over about 0.1 eV, so beside a steep edge they take in its tail.", "The rest of the states lies in shells that aren't named, such as most elements' outer s, or in no orbital, as between the atoms. Most metals' empty p shells aren't projected on, so their neighbours' counts and shares take in part of that weight.", "The d shell of Sc is wide enough to take in part of the neighbours' states, so its weight in the filled states and at the Fermi level can be too high."], "values": {"filled_shells": {"Sc 3d": {"electrons_per_atom": 1.9, "centre_eV": -2.04, "lower_mark_eV": -4.1, "upper_mark_eV": -0.3}, "Ni 3d": {"electrons_per_atom": 8.9, "centre_eV": -2.33, "lower_mark_eV": -3.3, "upper_mark_eV": -1.3}, "Al 3p": {"electrons_per_atom": 2.7, "centre_eV": -2.99, "lower_mark_eV": -5.2, "upper_mark_eV": -0.6}}, "states_at_the_fermi_level_per_eV_per_atom": 0.57, "mean_states_per_eV_per_atom_in_ranges_from_the_fermi_level": {"−1.5 to 0 eV": 0.69, "−0.3 to 0 eV": 0.51, "0 to 0.3 eV": 0.83, "0 to 1.5 eV": 0.98}, "shares_at_the_fermi_level_percent": {"Sc 3d": 43, "Ni 3d": 26, "Al 3p": 12, "the rest": 18}, "states_at_the_fermi_level_per_eV_per_atom_of_its_element": {"Sc 3d": 0.58, "Ni 3d": 0.35, "Al 3p": 0.49}}, "structure": {"cell": {"a": 4.084, "b": 9.132, "c": 12.136}, "sites": [["Sc", "4c", 0, 0.0182, 0.25], ["Sc", "8f", 0, 0.299, 0.1064], ["Ni", "4c", 0, 0.7327, 0.25], ["Ni", "8f", 0, 0.4124, 0.5906], ["Al", "4a", 0, 0, 0]], "relaxed_in": "r²SCAN", "starting_structure": "a calculated one from the Alexandria database"}, "ground_state": {"method": "r²SCAN", "program": "our DFT code", "energy_above_hull_meV_per_atom": 29, "magnetic_order": "none"}, "notes_on_the_results": {"notes": ["Within 1.5 eV of the Fermi level the density of states, per eV and atom and averaged over about 0.1 eV, is highest (1.20) at the lower end of that range. Within 1.5 eV of the Fermi level it is lowest (0.50) at −0.15 eV."]}, "run_times": {"this_property": ["Our DFT code, r²SCAN single point with density of states (14 atoms, 300 k-points, 1,944-point k-mesh for the density of states): 50 s on 16 vCPUs (AMD EPYC)."]}}